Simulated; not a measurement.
{"formula": "CoMoO3(SeO3)·H2O", "space_group": "P-1", "property": "phonon spectrum", "method": {"name": "harmonic phonons by finite displacements in r²SCAN+U", "program": "The DFT code for the forces and phonopy 4.13 for the interpolation, with our own scripts for the force constants and sums", "known_error": "In our tests of r²SCAN on magnetic insulators, mostly with a U, the highest optical frequency at Γ, without any longitudinal shift, was typically 1% from the measured one and at worst 35% (17 crystals), and the entropy, which lacks the spins' part, up to 22% too low (4)."}, "notes": ["The force constants are from frozen waves at 8 distinct wavevectors, on a superlattice that is at least 9 Å across.", "The LO–TO splitting is from Born charges and ε∞ found by perturbation theory with PBEsol+U, on the crystal as relaxed in PBEsol+U, with a U of 3.32 eV on Co and 4.38 eV on Mo, so the longitudinal modes and the highest frequency are less sure than the rest.", "The optical frequencies at Γ are without the shift of the longitudinal modes.", "On a superlattice under 10 Å across the displacements may be off by 5% or more, since it has few of the long waves on which they rest.", "The sums over the modes are given whether or not the crystal survives to each temperature, and leave out anharmonicity, thermal expansion and the spins' part.", "An instability between the calculated wavevectors could be missed, as could a weak one to a uniform strain.", "The Debye temperature is that of a Debye spectrum with the same mean frequency, and can lie far from the usual one, which rests on the sound waves.", "The dispersion's lines are in the reciprocal axes of the conventional cell, and run from Γ up to the wave that doubles the primitive cell. A point with * is interpolated, which is least sure for the lowest branches, and can make a real mode imaginary. At ζ = 0 the longitudinal modes have their shift for that direction. On a superlattice under 10 Å across, a low mode with * can be off by half or more, as one was in our test of HfVGe.", "Wavevectors q are in the reciprocal axes of the conventional cell.", "The remaining notes are on the crystal's structure and ground state.", "In our tests on oxides, the gap in r²SCAN with a U missed measured ones by 0.5 eV on average, and was about as often too wide as too narrow.", "r²SCAN+U can choose the wrong magnetic order, or give one to a crystal that really has none."], "structure": {"cell": {"a": 4.973, "b": 6.623, "c": 8.876, "alpha": 91.04, "beta": 97.75, "gamma": 110.07}, "sites": [["Co", "1a", 0, 0, 0], ["Co", "1h", 0.5, 0.5, 0.5], ["Mo", "2i", 0.2056, 0.9052, 0.6056], ["H", "2i", 0.384, 0.3644, 0.1366], ["H", "2i", 0.4624, 0.7411, 0.9809], ["Se", "2i", 0.1405, 0.6885, 0.2415], ["O", "2i", 0.1459, 0.9583, 0.7864], ["O", "2i", 0.1636, 0.1897, 0.5104], ["O", "2i", 0.2152, 0.7838, 0.0735], ["O", "2i", 0.2688, 0.6619, 0.6048], ["O", "2i", 0.3341, 0.5261, 0.2776], ["O", "2i", 0.3572, 0.2559, 0.0541], ["O", "2i", 0.3677, 0.9145, 0.3712]], "relaxed_in": "r²SCAN+U (U = 2.3 eV on Co and 2.7 eV on Mo)", "starting_structure": "a calculated one from the Materials Project"}, "values": {"has_imaginary_modes": false, "highest_frequency_cm-1": 3479, "optical_frequencies_at_gamma_cm-1": [77, 80, 91, 113, 118, 126, 132, 140, 149, 155, 162, 166, 176, 177, 181, 196, 207, 210, 212, 214, 234, 234, 247, 249, 276, 281, 282, 303, 309, 311, 327, 336, 359, 362, 371, 381, 404, 414, 442, 461, 463, 475, 484, 487, 501, 550, 563, 622, 668, 685, 685, 735, 764, 767, 786, 823, 834, 837, 851, 872, 883, 932, 951, 1554, 1565, 3317, 3319, 3425, 3433], "highest_longitudinal_frequency_at_gamma_cm-1": 3479, "frequencies_at_zone_boundary_cm-1": {"q = (0, 0, 1/2)": [30, 52, 61, 77, 80, 86, 99, 119, 124, 130, 134, 148, 153, 161, 165, 168, 176, 193, 194, 205, 211, 220, 231, 233, 238, 246, 254, 273, 284, 296, 298, 308, 314, 319, 338, 359, 361, 371, 384, 406, 421, 449, 460, 469, 474, 485, 499, 501, 562, 571, 634, 675, 677, 700, 736, 764, 768, 801, 823, 842, 850, 857, 876, 884, 951, 959, 1555, 1565, 3319, 3322, 3424, 3455], "q = (0, 1/2, 1/2)": [40, 55, 75, 76, 89, 90, 102, 108, 117, 118, 135, 144, 152, 161, 170, 174, 183, 186, 192, 206, 216, 217, 225, 233, 241, 251, 257, 265, 274, 287, 297, 305, 309, 336, 341, 348, 363, 376, 389, 410, 426, 435, 441, 458, 481, 483, 499, 507, 545, 577, 650, 681, 681, 690, 750, 759, 775, 802, 822, 831, 839, 856, 878, 905, 945, 946, 1558, 1562, 3314, 3325, 3421, 3443], "q = (0, 1/2, 0)": [43, 59, 63, 90, 94, 100, 101, 110, 117, 118, 132, 134, 149, 155, 171, 179, 184, 188, 190, 201, 214, 216, 225, 235, 238, 239, 256, 267, 286, 288, 305, 306, 313, 326, 338, 354, 366, 373, 390, 412, 427, 432, 439, 459, 474, 488, 500, 507, 551, 588, 641, 674, 684, 692, 750, 760, 775, 804, 824, 830, 834, 853, 885, 907, 932, 950, 1558, 1561, 3313, 3324, 3422, 3449], "q = (1/2, 1/2, 0)": [56, 78, 82, 95, 98, 104, 111, 114, 124, 128, 130, 153, 155, 163, 168, 178, 189, 189, 206, 210, 210, 216, 226, 228, 246, 250, 254, 262, 276, 281, 290, 302, 313, 320, 348, 365, 371, 378, 396, 403, 412, 455, 459, 469, 471, 480, 494, 512, 552, 559, 599, 667, 700, 714, 729, 764, 770, 794, 807, 826, 836, 856, 887, 907, 935, 941, 1560, 1572, 3322, 3343, 3424, 3435], "q = (1/2, 1/2, 1/2)": [61, 77, 87, 90, 91, 99, 111, 116, 123, 129, 132, 144, 158, 163, 171, 185, 189, 194, 196, 198, 211, 217, 226, 237, 240, 249, 262, 268, 275, 280, 287, 296, 312, 316, 347, 367, 373, 374, 397, 401, 420, 456, 459, 472, 474, 477, 492, 512, 551, 562, 596, 664, 694, 718, 734, 766, 768, 790, 810, 829, 838, 854, 884, 906, 939, 940, 1560, 1573, 3321, 3343, 3424, 3434], "q = (1/2, 0, 0)": [64, 79, 84, 85, 102, 107, 114, 117, 126, 128, 136, 140, 142, 159, 176, 182, 183, 196, 201, 205, 216, 227, 228, 231, 233, 244, 261, 263, 276, 290, 291, 310, 314, 331, 343, 362, 369, 381, 396, 408, 410, 438, 447, 452, 470, 492, 506, 511, 546, 589, 612, 664, 691, 714, 749, 758, 775, 782, 824, 831, 836, 849, 879, 882, 934, 941, 1560, 1570, 3326, 3341, 3422, 3429], "q = (1/2, 0, 1/2)": [66, 75, 87, 91, 103, 105, 114, 114, 123, 126, 134, 148, 151, 156, 167, 177, 187, 190, 198, 201, 218, 228, 228, 232, 242, 252, 257, 258, 276, 291, 293, 310, 315, 330, 335, 365, 374, 378, 394, 407, 414, 438, 444, 454, 466, 496, 504, 518, 543, 575, 612, 666, 691, 715, 745, 760, 766, 795, 825, 829, 837, 855, 876, 882, 937, 939, 1559, 1570, 3326, 3341, 3421, 3431]}, "dispersion_cm-1": {"(ζ, 0, 0)": {"ζ = 0": [0, 0, 0, 77, 82, 92, 113, 118, 126, 133, 140, 155, 157, 162, 169, 176, 177, 181, 198, 207, 210, 214, 215, 234, 236, 249, 259, 281, 281, 289, 309, 310, 314, 327, 336, 359, 362, 381, 383, 414, 414, 444, 461, 463, 478, 487, 487, 501, 550, 616, 622, 668, 685, 711, 735, 767, 774, 787, 823, 837, 843, 851, 872, 883, 932, 951, 1555, 1565, 3319, 3331, 3425, 3433], "ζ = 1/4*": [41, 49, 65, 75, 94, 98, 112, 118, 125, 130, 141, 146, 150, 166, 169, 174, 186, 191, 196, 200, 213, 221, 225, 233, 237, 245, 258, 277, 278, 288, 298, 310, 322, 329, 342, 347, 374, 382, 386, 408, 411, 443, 453, 463, 473, 487, 495, 509, 548, 596, 616, 669, 687, 716, 740, 768, 771, 784, 822, 835, 842, 847, 874, 885, 933, 947, 1557, 1568, 3322, 3336, 3424, 3431], "ζ = 1/2": [64, 79, 84, 85, 102, 107, 114, 117, 126, 128, 136, 140, 142, 159, 176, 182, 183, 196, 201, 205, 216, 227, 228, 231, 233, 244, 261, 263, 276, 290, 291, 310, 314, 331, 343, 362, 369, 381, 396, 408, 410, 438, 447, 452, 470, 492, 506, 511, 546, 589, 612, 664, 691, 714, 749, 758, 775, 782, 824, 831, 836, 849, 879, 882, 934, 941, 1560, 1570, 3326, 3341, 3422, 3429]}, "(0, ζ, 0)": {"ζ = 0": [0, 0, 0, 77, 80, 91, 113, 122, 126, 132, 140, 152, 155, 162, 170, 177, 177, 181, 196, 207, 211, 214, 217, 234, 235, 249, 249, 280, 281, 285, 309, 309, 312, 327, 336, 359, 362, 374, 381, 408, 414, 443, 463, 463, 479, 487, 487, 501, 553, 616, 622, 668, 685, 695, 735, 767, 773, 799, 823, 834, 837, 851, 883, 903, 933, 951, 1554, 1565, 3319, 3319, 3425, 3451], "ζ = 1/4*": [34, 37, 60, 64, 85, 98, 112, 116, 118, 130, 136, 145, 149, 163, 165, 176, 181, 185, 198, 202, 211, 216, 220, 234, 237, 245, 252, 272, 286, 287, 304, 308, 311, 328, 337, 357, 363, 372, 390, 410, 414, 441, 449, 464, 476, 486, 495, 505, 552, 598, 636, 671, 684, 693, 741, 768, 772, 802, 823, 834, 835, 852, 884, 905, 932, 950, 1556, 1564, 3315, 3322, 3423, 3450], "ζ = 1/2": [43, 59, 63, 90, 94, 100, 101, 110, 117, 118, 132, 134, 149, 155, 171, 179, 184, 188, 190, 201, 214, 216, 225, 235, 238, 239, 256, 267, 286, 288, 305, 306, 313, 326, 338, 354, 366, 373, 390, 412, 427, 432, 439, 459, 474, 488, 500, 507, 551, 588, 641, 674, 684, 692, 750, 760, 775, 804, 824, 830, 834, 853, 885, 907, 932, 950, 1558, 1561, 3313, 3324, 3422, 3449]}, "(0, 0, ζ)": {"ζ = 0": [0, 0, 0, 77, 86, 91, 113, 120, 126, 133, 140, 151, 155, 162, 169, 177, 178, 181, 196, 207, 212, 214, 214, 234, 238, 249, 249, 278, 281, 293, 304, 309, 313, 327, 336, 359, 363, 371, 381, 407, 414, 446, 463, 465, 482, 487, 498, 501, 552, 589, 622, 668, 685, 697, 735, 765, 767, 798, 823, 837, 851, 858, 876, 883, 951, 954, 1555, 1565, 3319, 3322, 3425, 3459], "ζ = 1/4*": [19, 32, 48, 73, 83, 87, 110, 117, 124, 133, 144, 147, 152, 160, 164, 172, 181, 188, 194, 203, 212, 216, 226, 234, 236, 248, 252, 275, 283, 294, 301, 310, 311, 324, 337, 359, 362, 371, 383, 406, 417, 447, 462, 467, 479, 486, 499, 501, 555, 581, 629, 670, 682, 699, 736, 764, 768, 799, 823, 839, 851, 857, 876, 884, 951, 956, 1555, 1565, 3319, 3322, 3424, 3457], "ζ = 1/2": [30, 52, 61, 77, 80, 86, 99, 119, 124, 130, 134, 148, 153, 161, 165, 168, 176, 193, 194, 205, 211, 220, 231, 233, 238, 246, 254, 273, 284, 296, 298, 308, 314, 319, 338, 359, 361, 371, 384, 406, 421, 449, 460, 469, 474, 485, 499, 501, 562, 571, 634, 675, 677, 700, 736, 764, 768, 801, 823, 842, 850, 857, 876, 884, 951, 959, 1555, 1565, 3319, 3322, 3424, 3455]}}, "density_of_states": {"bin_width_cm-1": 200, "percent_of_modes": [27, 28, 15, 11, 11, 0, 0, 3, 0, 0, 0, 0, 0, 0, 0, 0, 3, 3]}, "mean_frequency_cm-1": 595, "mean_frequency_by_element_cm-1": {"Co": 189, "Mo": 281, "H": 1661, "Se": 256, "O": 442}, "debye_temperature_of_the_mean_frequency_K": 1142, "widest_gap_cm-1": 1740, "branch_groups": [{"branches": 48, "range_cm-1": [0, 519], "kinetic_energy_percent": {"O": 64, "Co": 12, "Se": 11, "Mo": 11}}, {"branches": 3, "range_cm-1": [543, 654], "kinetic_energy_percent": {"O": 63, "H": 30}}, {"branches": 13, "range_cm-1": [663, 913], "kinetic_energy_percent": {"O": 56, "H": 35}}, {"branches": 2, "range_cm-1": [932, 959], "kinetic_energy_percent": {"O": 87, "Mo": 11}}, {"branches": 2, "range_cm-1": [1554, 1573], "kinetic_energy_percent": {"H": 93}}, {"branches": 2, "range_cm-1": [3313, 3343], "kinetic_energy_percent": {"H": 95}}, {"branches": 2, "range_cm-1": [3420, 3479], "kinetic_energy_percent": {"H": 93}}], "zero_point_energy_meV_per_atom": 110.7, "vibrational_free_energy_meV_per_atom": {"50 K": 111, "100 K": 109, "200 K": 100, "298 K": 85, "600 K": 8, "1000 K": -146}, "vibrational_entropy_J_per_K_mol_atoms": {"50 K": 1.3, "100 K": 4.7, "200 K": 11.7, "298 K": 17.7, "600 K": 31.0, "1000 K": 42.2}, "isochoric_heat_capacity_J_per_K_mol_atoms": {"50 K": 2.8, "100 K": 7.2, "200 K": 13.2, "298 K": 16.6, "600 K": 21.0, "1000 K": 22.7}, "isochoric_specific_heat_at_298_K_J_per_g_K": 0.573, "mean_on_site_force_constant_N_per_m": {"Co": 162, "Mo": 764, "H": 250, "Se": 540, "O": 296}, "rms_displacement_along_one_axis_at_298_K_Å": {"Co": 0.091, "Mo": 0.074, "H": 0.169, "Se": 0.086, "O": 0.116}, "rms_displacement_along_one_axis_at_0_K_Å": {"Co": 0.044, "Mo": 0.033, "H": 0.137, "Se": 0.039, "O": 0.063}, "rms_displacement_by_axis_at_298_K_Å": {"Co": {"a": 0.091, "b": 0.087, "c": 0.089}, "Mo": {"a": 0.074, "b": 0.073, "c": 0.073}, "H": {"a": 0.157, "b": 0.171, "c": 0.179}, "Se": {"a": 0.086, "b": 0.087, "c": 0.085}, "O": {"a": 0.108, "b": 0.118, "c": 0.118}}}, "ground_state": {"method": "r²SCAN+U", "program": "dft", "energy_above_hull_meV_per_atom": 0, "magnetic_order": "antiferromagnetic"}, "notes_on_the_results": {"notes": ["The zone's boundary is listed only where a wave doubles the cell. The softest mode there has 32% of its kinetic energy on Mo, 32% on O, 25% on Se and 11% on Co.", "The forces are those of its calculated antiferromagnetic order at 0 K."]}, "run_times": {"this_property": ["r²SCAN+U single point, 344 runs (spin-polarised): from 49 s (48 atoms, 48 k-points) to 15 min (96 atoms, 24 k-points) on 16 vCPUs, summing to 27 h.", "PBEsol+U single point, 3 runs (48 atoms, spin-polarised): from 20 s (20 k-points) to 1.7 min (72 k-points) on 16 vCPUs (Intel Xeon), summing to 2.7 min.", "PBEsol+U search for the lowest filling of the orbitals (48 atoms, 8 k-points, spin-polarised, light settings): 2.3 min on 16 vCPUs (Intel Xeon).", "PBEsol+U relaxation (48 atoms, 20 k-points, spin-polarised, 8 steps): 30 s on 16 vCPUs (Intel Xeon).", "PBEsol+U single point with band energies, 3 runs (48 atoms, 72 k-points, spin-polarised): from 21 s (bands at 15 k-points) to 2.1 min (bands at 61 k-points) on 16 vCPUs, summing to 3.9 min.", "PBEsol+U DFPT permittivity and Born charges with their ground state (48 atoms, 36 k-points, further k-points of its own for the field's response, spin-polarised): 10 min on 16 vCPUs (Intel Xeon).", "phonopy, phonon spectrum and thermal properties from given force constants (24 atoms): 36 s on 4 vCPUs (Intel Xeon).", "phonopy, phonon density of states from given force constants (24 atoms): 13 s on 4 vCPUs (Intel Xeon).", "phonopy, phonon dispersion from given force constants (24 atoms): 2 s on 4 vCPUs (Intel Xeon).", "Together these used 430 vCPU-hours."]}}